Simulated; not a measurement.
{"formula": "V4MoS8", "space_group": "P6_3/mmc", "property": "electric field gradients and quadrupole couplings", "method": {"name": "r²SCAN", "program": "dft", "known_error": "In our tests on 74 crystals, none a known magnet or with a U, 83 quadrupole couplings lay typically 10% from the measured ones, but small ones can be far off, and in four salts with nearly degenerate d orbitals Fe's Mössbauer splittings were mostly 1.6 to 3 times too large."}, "notes": ["The gradients are for atoms at rest. Vzz is the tensor's principal value of largest size. A coupling is the size of eQVzz/h, for the isotope's tabulated quadrupole moment Q (Stone, IAEA, INDC(NDS)-0833, 2021). A site's number counts its element's sites in the structure's order.", "The remaining notes are on the crystal's structure and ground state.", "Without a U, r²SCAN can turn an insulating sulfide or selenide with moments into a metal, as r²SCAN did GaV₄S₈ in our tests, though most such metals had no gap in HSE06 either.", "r²SCAN can give a metal moments that are too large, or that the real one lacks, and can choose the wrong order."], "caution": "Some of these results are doubtful; see the notes after them.", "structure": {"cell": {"a": 6.437, "c": 12.025}, "sites": [["Mo", "2a", 0, 0, 0], ["V", "2b", 0, 0, 0.25], ["V", "6h", 0.4919, 0.9838, 0.25], ["S", "4f", "1/3", "2/3", 0.1248], ["S", "12k", 0.1675, 0.335, 0.6298]], "relaxed_in": "r²SCAN", "starting_structure": "a guess, made by putting other elements into a known structure and scaling its cell"}, "values": {"sites": {"Mo": {"Vzz_1e21_V_per_m2": 0.73, "asymmetry": 0.76, "isotope": "95Mo", "quadrupole_coupling_size_MHz": 0.388, "highest_NQR_line_MHz": 0.107}, "V1": {"Vzz_1e21_V_per_m2": -2.52, "asymmetry": 0.35, "Vzz_axis": "along c", "isotope": "51V", "quadrupole_coupling_size_MHz": 3.17, "highest_NQR_line_MHz": 0.671}, "V2": {"Vzz_1e21_V_per_m2": -3.19, "asymmetry": 0.45, "Vzz_axis": "along c", "isotope": "51V", "quadrupole_coupling_size_MHz": 4.01, "highest_NQR_line_MHz": 0.841}, "S1": {"Vzz_1e21_V_per_m2": -4.42, "asymmetry": 0.1, "isotope": "33S", "quadrupole_coupling_size_MHz": 7.42, "highest_NQR_line_MHz": 3.72}, "S2": {"Vzz_1e21_V_per_m2": 1.72, "asymmetry": 0.51, "isotope": "33S", "quadrupole_coupling_size_MHz": 2.88, "highest_NQR_line_MHz": 1.5}}}, "ground_state": {"method": "r²SCAN", "program": "dft", "energy_above_hull_meV_per_atom": 128, "magnetic_order": "ferrimagnetic", "kind_of_order_is_decided_in_this_method": false}, "notes_on_the_results": {"notes": ["By Löwdin's projections, V1's d orbitals hold 3.94 electrons, and dxy + dx²−y² − (dxz + dyz)/2 − dz² is −0.02, with z along the axis of Vzz; V2's d orbitals hold 3.92 electrons, and dxy + dx²−y² − (dxz + dyz)/2 − dz² is −0.04, with z along the axis of Vzz. These counts move charge from anions to cations, so they compare only between sites with like neighbours, and to about 0.03 electron. A positive imbalance makes Vzz more positive, but uneven p orbitals, which aren't counted, often outweigh it.", "At Mo, S1 and S2, a coarser mesh of k-points may change the gradient by up to a quarter, or by 0.04 × 10²¹ V/m² where it is small.", "The gradients are those of the magnetic state, whose order, uneven filling of the orbitals or slight distortion can give a site a gradient or an asymmetry that the structure's symmetry forbids. Where it makes a site's atoms differ, the largest is given. Vzz runs from −3.19 to −2.93 at V2 and from +1.66 to +1.72 at S2. An NQR line leaves out the hyperfine field of that order, which would split it.", "The remaining notes are on the crystal's structure and ground state.", "The magnetic order is undecided, since the lowest states are too close to rank with confidence.", "In its magnetic order, a distortion shifts atoms by up to 0.01 Å, which is averaged out in the structure that is given."]}, "run_times": {"this_property": ["r²SCAN single point with electric field gradients, 2 runs (26 atoms, spin-polarised): 2.3 min (120 k-points) and 3.8 min (256 k-points) on 16 vCPUs (AMD EPYC).", "r²SCAN single point (26 atoms, 256 k-points, spin-polarised): 4.7 min on 16 vCPUs (AMD EPYC).", "Together these used 2.9 vCPU-hours."]}}